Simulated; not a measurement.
{"material": "amorphous La₅₇Hf₂₂Zr₁₆Si₅ oxynitride with 16% N", "family": "amorphous high-κ oxides", "design": {"base": "La", "second": "Si", "second_percent": 5, "third": "Hf", "third_percent": 22, "fourth": "Zr", "fourth_percent": 16, "nitrogen": 16}, "nominal_atomic_percent": {"Hf": 8.5, "La": 22.03, "N": 9.82, "O": 51.54, "Si": 1.93, "Zr": 6.18}, "method": "One cell of this glass, which learned potentials quenched from the melt and DFT then relaxed. One cell's values scatter about the glass's. Springs kept the hot anions from pairing. So fast a quench leaves more disorder than a real glass has, and the composition may really crystallise or unmix. VASP then calculated the cells in r²SCAN+rVV10 at one k-point, without spin. A cell counts as relaxed if no force is over 0.15 eV/Å. A learned potential proposes how the ions follow a strain or a field, and directions in which it slides are pinned. That can leave one cell's modulus a fifth too high. The moduli are Voigt's averages, an upper bound. Neighbours are counted within 1.32 times the cation's usual distance to its three nearest anions, and their means are over the cations. The mean bond length averages each kind of bond's median. The formation energy is from the elements' crystals and molecules, whose runs had their own cutoff and k-meshes, with no correction. The electrons' responses are plain r²SCAN's. The spectrum is of independent electrons on a finer mesh, with the empty bands raised by HSE06's shift. Tauc's line is fitted where α is 30,000 to 200,000 per cm, and no gap is given where it ends well below the cells' lowest transitions. The index is at 633 nm, from ε∞ in a finite field, with that spectrum's dispersion.", "check_against_measurements": {"summary": "Against measurements on dense films and bulk glasses of oxides and oxynitrides, this method's mean error, and its root-mean-square error in a change, were: density 1% low and 5% (45 cases); Young's modulus 18% low and 21% (29 cases); index 1% high and 3% (34 cases); dielectric constant κ 3% low and 37% (76 cases); Tauc gap 13% low and 23% (31 cases, and 1 with no value). Over amorphous materials of all sorts, they were 1% high and 2% for 50 bond lengths, and 1% high and 13% for 53 coordination numbers. No formation energy or thermal conductivity was compared.", "properties": {"density": {"bar": "met", "least_change_taken_as_resolved": "12%"}, "Young's modulus": {"bar": "missed, with an error in a change of 21% (23% among films), against a bar of 11% and 64% for predicting no change", "least_change_taken_as_resolved": "26%"}, "refractive index": {"bar": "missed, with an error in a change of 4.1% among films, against a bar of 3.5% and 19% for predicting no change", "least_change_taken_as_resolved": "7%"}, "dielectric constant κ": {"bar": "missed, with an error in a change of 37% (45% among films), against a bar of 15% and 90% for predicting no change", "least_change_taken_as_resolved": "57%"}, "Tauc gap": {"bar": "missed, with an error in a change of 23%, against a bar of 9% and 39% for predicting no change", "least_change_taken_as_resolved": "26%"}, "mean bond length": {"bar": "missed, with an error in a change of 2.7% among films, against a bar of 2% and 22% for predicting no change", "least_change_taken_as_resolved": "4%"}, "mean coordination number": {"bar": "missed, with an error in a change of 13% (15% among films), against a bar of 10% and 69% for predicting no change", "least_change_taken_as_resolved": "17%"}}}, "known_limit": "In the comparison with measurements, five of nine films with much La or Zr had a calculated κ of 1.6 to 1.8 times the measured one, though two of LaLuO₃ had a third too little. So a rise in κ that comes from adding either may not be real.", "atoms_in_the_cell": {"Hf": 9, "La": 22, "N": 10, "O": 52, "Si": 2, "Zr": 6}, "density_g_per_cm3": 6.651, "youngs_modulus_gpa": 108.338, "mean_coordination": 6.051, "mean_bond_length_angstrom": 2.321, "formation_energy_ev_per_atom": -3.321, "static_dielectric_constant": 24.32, "refractive_index": 2.182, "tauc_gap_ev": 3.466, "bulk_modulus_gpa": 98.242, "shear_modulus_gpa": 41.155, "electronic_dielectric_constant": 4.553, "hse06_gap_between_levels_at_gamma_ev": 3.581, "failures": [], "structure_from_the_learned_potential": {"cubic_cell_side_angstrom": 11.608, "positions_angstrom": {"Hf": [[8.558, 2.59, 3.843], [2.529, 3.054, 11.507], [7.099, 5.133, 1.556], [9.66, 0.097, 0.963], [7.029, 5.9, 4.738], [1.859, 5.978, 5.241], [6.757, 10.717, 3.498], [3.332, 3.19, 8.234], [11.167, 3.353, 2.032]], "La": [[4.103, 8.59, 3.76], [2.277, 8.985, 7.65], [3.842, 0.056, 9.911], [1.278, 10.462, 0.375], [6.401, 1.702, 1.181], [2.842, 1.029, 2.77], [8.69, 8.302, 1.895], [9.092, 3.413, 10.255], [7.759, 11.157, 9.642], [3.039, 7.314, 11.236], [11.44, 2.972, 5.865], [8.168, 6.998, 9.685], [4.577, 3.661, 5.023], [10.943, 9.229, 9.513], [7.026, 8.867, 6.274], [9.338, 11.452, 6.323], [0.542, 1.326, 9.15], [0.414, 5.314, 8.523], [4.473, 0.32, 6.368], [10.423, 8.125, 6.016], [11.136, 6.365, 0.246], [7.315, 3.165, 7.179]], "N": [[6.341, 7.612, 8.185], [1.666, 3.362, 9.646], [11.543, 5.637, 5.697], [8.583, 6.726, 5.715], [5.503, 10.28, 4.976], [8.232, 6.088, 3.009], [3.917, 8.125, 9.101], [10.331, 3.653, 3.934], [5.034, 2.529, 7.147], [9.181, 9.612, 7.954]], "O": [[1.348, 2.642, 1.646], [10.725, 3.082, 8.261], [0.056, 0.451, 6.843], [4.111, 3.007, 1.46], [0.989, 8.237, 1.207], [2.1, 10.358, 2.723], [5.862, 0.039, 11.074], [3.09, 6.984, 6.528], [1.012, 6.923, 10.19], [6.979, 3.583, 11.498], [2.492, 5.043, 0.431], [8.354, 9.988, 4.546], [9.989, 1.619, 2.186], [10.565, 3.912, 0.24], [5.548, 10.288, 8.403], [2.434, 4.185, 6.635], [10.062, 5.647, 9.658], [10.861, 10.288, 1.874], [7.95, 10.647, 1.301], [7.171, 4.679, 9.14], [1.709, 7.789, 4.311], [2.787, 4.878, 3.82], [8.512, 1.219, 11.235], [8.121, 6.326, 0.293], [5.803, 5.18, 6.434], [7.346, 1.013, 3.445], [1.561, 10.371, 9.508], [4.31, 2.733, 10.26], [3.724, 9.777, 0.067], [7.923, 0.971, 7.985], [4.145, 5.088, 8.945], [7.814, 3.387, 2.161], [5.279, 5.606, 0.297], [2.344, 10.782, 6.008], [9.201, 2.02, 5.733], [4.151, 1.54, 4.474], [10.854, 11.428, 10.908], [11.392, 5.404, 2.346], [0.282, 7.927, 7.753], [1.113, 1.14, 4.59], [5.688, 7.404, 5.0], [9.75, 8.314, 11.228], [6.35, 8.925, 10.532], [3.719, 7.143, 1.972], [11.573, 10.237, 4.961], [5.171, 11.391, 2.111], [6.262, 8.945, 2.343], [2.336, 0.957, 11.421], [5.604, 5.084, 3.041], [7.249, 3.752, 4.881], [2.75, 1.212, 8.166], [10.499, 7.834, 3.494]], "Si": [[5.47, 8.761, 9.104], [0.925, 11.446, 5.548]], "Zr": [[0.539, 9.019, 3.077], [5.56, 4.374, 10.355], [10.13, 5.734, 3.968], [3.793, 5.154, 2.028], [5.598, 9.982, 0.67], [4.75, 6.442, 7.582]]}}, "structure_relaxed_by_dft": {"cubic_cell_side_angstrom": 11.591, "positions_angstrom": {"Hf": [[8.592, 2.583, 3.842], [2.504, 3.066, 11.476], [7.223, 5.088, 1.494], [9.614, 0.124, 0.917], [7.057, 5.874, 4.645], [1.916, 5.955, 5.242], [6.619, 10.771, 3.522], [3.293, 3.167, 8.224], [11.21, 3.36, 2.019]], "La": [[4.083, 8.553, 3.834], [2.348, 9.031, 7.665], [3.801, 0.121, 9.952], [1.238, 10.488, 0.396], [6.373, 1.682, 1.205], [2.858, 1.048, 2.802], [8.737, 8.584, 2.226], [9.036, 3.547, 10.354], [7.687, 11.143, 9.54], [2.894, 7.378, 11.292], [11.435, 2.975, 5.907], [8.045, 6.989, 9.741], [4.592, 3.648, 5.006], [10.892, 9.115, 9.566], [7.059, 8.808, 6.238], [9.312, 11.397, 6.208], [0.449, 1.323, 9.168], [0.408, 5.339, 8.575], [4.518, 0.334, 6.44], [10.501, 8.06, 6.061], [10.891, 6.38, 0.315], [7.317, 3.146, 7.173]], "N": [[6.296, 7.647, 8.156], [1.624, 3.355, 9.615], [11.567, 5.662, 5.695], [8.655, 6.656, 5.593], [5.488, 10.225, 5.06], [8.284, 6.175, 2.868], [3.861, 7.989, 9.137], [10.356, 3.655, 3.945], [5.018, 2.573, 7.151], [9.178, 9.584, 7.934]], "O": [[1.442, 2.735, 1.722], [10.604, 3.041, 8.292], [0.037, 0.45, 6.851], [4.173, 2.975, 1.445], [0.946, 8.27, 1.218], [2.086, 10.381, 2.737], [5.847, 0.049, 11.069], [3.191, 7.025, 6.442], [0.871, 6.895, 10.294], [6.85, 3.417, 11.417], [2.784, 5.044, 0.29], [8.304, 9.918, 4.385], [10.022, 1.625, 2.134], [10.798, 3.854, 0.143], [5.293, 10.263, 8.435], [2.445, 4.219, 6.6], [9.996, 5.834, 9.426], [10.734, 10.268, 1.917], [7.857, 10.79, 1.344], [7.031, 4.677, 9.117], [1.714, 7.793, 4.328], [2.871, 4.934, 3.788], [8.558, 1.205, 11.072], [8.477, 5.621, 0.026], [5.833, 5.206, 6.356], [7.323, 1.04, 3.548], [1.537, 10.264, 9.554], [4.217, 2.687, 10.226], [3.696, 9.815, 0.08], [7.621, 0.758, 7.691], [4.106, 5.03, 8.909], [7.914, 3.345, 2.094], [5.509, 5.689, 0.312], [2.361, 10.793, 5.978], [9.232, 1.998, 5.728], [4.2, 1.516, 4.495], [10.822, 11.328, 10.873], [11.401, 5.394, 2.331], [0.385, 7.947, 7.789], [1.1, 1.182, 4.609], [5.774, 7.396, 4.906], [9.47, 8.307, 11.31], [6.278, 8.928, 10.513], [3.75, 7.142, 1.979], [11.547, 10.247, 4.964], [5.093, 11.4, 2.138], [6.225, 9.0, 2.37], [2.221, 0.987, 11.427], [5.696, 5.011, 3.024], [7.286, 3.737, 4.865], [2.71, 1.192, 8.144], [10.549, 7.836, 3.565]], "Si": [[5.369, 8.723, 9.106], [0.929, 11.454, 5.559]], "Zr": [[0.579, 9.031, 3.106], [5.472, 4.362, 10.384], [10.152, 5.724, 3.986], [3.92, 5.16, 2.009], [5.575, 9.976, 0.676], [4.752, 6.383, 7.581]]}}, "run_times": ["melt and quench on the learned potential PET-MAD-S 1.6 (with VASP's single points, to correct its pressure), 6 runs (96 to 101 atoms): 6,583 to 8,372 s each on 4 vCPUs (AMD EPYC).", "r²SCAN+rVV10 relaxation in VASP, 6 runs (96 to 101 atoms): 596 to 3,180 s each on 16 vCPUs (AMD EPYC, Intel Xeon).", "r²SCAN response to a field in VASP, 4 runs (98 to 101 atoms): 2,657 to 7,545 s each on 16 vCPUs (AMD EPYC, Intel Xeon).", "r²SCAN response to a field in VASP (again, by damped steps, as the Born charges had missed their sum rule) (101 atoms): 7,464 s on 16 vCPUs (AMD EPYC).", "r²SCAN+rVV10 force constants in VASP, 4 runs (98 to 101 atoms): 1,227 to 3,517 s each on 16 vCPUs (AMD EPYC, Intel Xeon).", "r²SCAN+rVV10 elastic constants in VASP, 6 runs (96 to 101 atoms): 1,366 to 4,557 s each on 16 vCPUs (AMD EPYC, Intel Xeon).", "HSE06 levels in VASP, 4 runs (98 to 101 atoms): 406 to 693 s each on 16 vCPUs (AMD EPYC, Intel Xeon).", "r²SCAN optical spectrum in VASP, 4 runs (98 to 101 atoms): 1,488 to 2,126 s each on 16 vCPUs (AMD EPYC, Intel Xeon)."]}